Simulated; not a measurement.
{"material": "amorphous Al₄₆Ta₃₈Hf₁₆ oxide", "nominal_atomic_percent": {"Al": 15.54, "Hf": 5.41, "O": 66.22, "Ta": 12.84}, "how_its_cells_were_made": "The learned potential PET-MAD-S 1.6 cooled 6 melts of about 99 atoms (starting temperature 4000 to 4500 K) at 87 to 98 K/ps, with its pressure corrected to DFT's, to 45% of their starting temperature, and then to 300 K in a few ps. VASP, in r²SCAN+rVV10 without spin, then relaxed each glass's atoms and volume at 0 K. Springs kept the hot anions from pairing. So fast a quench leaves more disorder than a real glass has, and the composition may really crystallise or unmix.", "cell": "Number 3 of 6. One cell's values scatter about the glass's.", "atoms_in_the_cell": {"Al": 15, "Hf": 5, "O": 65, "Ta": 13}, "structure": {"method": "A learned potential's quench, last relaxed in r²SCAN+rVV10 by our DFT code.", "cubic_cell_side_angstrom": 10.502, "positions_angstrom": {"Al": [[1.78, 0.15, 0.03], [10.13, 6.62, 7.3], [6.16, 5.08, 1.89], [2.61, 1.53, 8.3], [8.87, 2.54, 4.52], [10.35, 0.63, 2.78], [0.57, 3.06, 10.03], [4.75, 2.36, 2.49], [4.77, 10.33, 7.58], [0.56, 7.09, 2.22], [7.27, 0.58, 2.69], [6.38, 7.93, 3.38], [4.79, 6.01, 9.35], [2.89, 10.37, 2.62], [7.12, 8.52, 8.61]], "Hf": [[9.05, 9.49, 0.3], [5.93, 4.24, 4.94], [7.73, 2.51, 10.24], [9.45, 4.11, 2.01], [8.62, 6.23, 4.65]], "O": [[9.22, 5.63, 0.55], [10.0, 2.35, 3.16], [4.38, 5.84, 1.99], [2.27, 9.44, 9.21], [6.9, 8.5, 6.8], [7.07, 3.25, 6.35], [7.4, 0.5, 0.01], [0.94, 4.15, 0.91], [1.87, 1.85, 9.92], [3.88, 7.54, 9.88], [0.88, 1.44, 7.62], [6.79, 5.9, 5.87], [10.05, 7.41, 5.7], [5.73, 0.25, 6.14], [9.28, 5.19, 6.54], [4.18, 0.95, 8.87], [2.36, 7.69, 6.08], [6.21, 6.86, 8.49], [3.19, 0.52, 6.84], [1.33, 0.32, 1.82], [1.38, 5.07, 5.96], [8.68, 0.06, 6.33], [2.75, 3.14, 7.54], [5.61, 3.77, 3.03], [0.54, 9.5, 6.94], [8.65, 9.46, 8.69], [5.74, 2.42, 10.01], [7.79, 4.28, 9.01], [2.34, 4.98, 3.34], [8.84, 6.86, 8.44], [8.25, 4.14, 4.08], [3.66, 0.05, 0.81], [2.34, 10.18, 4.48], [4.28, 8.66, 7.29], [7.55, 3.81, 1.39], [8.84, 0.17, 1.99], [5.94, 1.29, 1.79], [2.02, 6.64, 1.29], [7.63, 8.02, 10.4], [0.12, 3.82, 8.43], [3.54, 4.93, 10.1], [4.32, 5.62, 5.26], [1.09, 6.91, 8.24], [6.11, 5.63, 0.14], [9.94, 5.89, 3.03], [7.9, 8.1, 4.42], [1.35, 7.45, 3.83], [6.5, 9.78, 3.51], [3.95, 6.25, 7.73], [10.22, 8.33, 1.34], [1.74, 2.41, 5.11], [10.31, 9.99, 4.13], [4.57, 2.79, 5.29], [3.14, 8.67, 2.56], [3.92, 1.1, 3.37], [0.02, 0.01, 9.83], [9.76, 2.68, 6.04], [5.27, 7.97, 4.82], [7.68, 1.28, 4.26], [6.88, 6.17, 3.13], [9.62, 2.64, 0.43], [8.69, 1.89, 8.4], [5.65, 8.13, 1.74], [5.86, 9.77, 8.98], [3.49, 3.04, 1.58]], "Ta": [[9.84, 0.21, 7.85], [8.54, 3.6, 7.37], [3.29, 1.42, 5.2], [1.1, 3.34, 6.76], [3.93, 7.6, 1.32], [2.48, 6.05, 4.81], [0.94, 8.92, 5.16], [5.37, 7.12, 6.49], [7.18, 9.86, 5.38], [2.68, 7.88, 8.21], [7.91, 6.16, 9.91], [2.75, 4.71, 1.25], [5.37, 0.62, 10.37]]}}, "density": {"method": "The volume that VASP's r²SCAN+rVV10 gave after the learned potential's quench.", "known_error": "It was 4% from the measured density (root mean square) in 45 oxide glasses and dense films.", "g_per_cm3": 6.72}, "thermal_conductivity": {"method": "Calculated by the harmonic theory of Allen and Feldman, in r²SCAN+rVV10 without spin, by our plane-wave PAW DFT code. That relaxed the cell's atoms again at its volume, to 0.003 eV/Å, and found its force constants by perturbation theory, at 500 eV and Γ. They were interpolated to 4×4×4 wavevectors, with the long-ranged forces of the Born charges. A mode's diffusivity sums its couplings to the others by the heat flux, and we gave that sum's delta function a Gaussian's standard deviation of 1.3 meV, which is four spacings of the lower half of the modes. The modes have Bose–Einstein statistics, and the structure is frozen at every temperature. Anharmonicity, the long free paths of sound waves, any electrons' heat and a film's interfaces are left out.", "known_error": "It usually reads low, and it failed its check on films. For about 55 bulk oxide glasses at room temperature, it gave a median 0.8 of the measured value, and 0.65 to 1.1 for eight in ten. About a quarter of those were measured as diffusivities, which we multiplied by our own heat capacities. For 19 oxide and nitride films the median was 0.8 too, but that range was 0.5 to 1.6, and it predicted the changes between one laboratory's films no better than assuming none. In–Zn and In–Ga–Zn oxides read 0.45 to 0.75, and no oxide of Hf or Zr could be checked. Other temperatures are nearly unchecked, and the cold values can be much lower still, as Si₃N₄'s was at 100 K.", "at_300_k_w_per_m_k": 0.811, "along_x_y_and_z_at_300_k_w_per_m_k": [0.856, 0.744, 0.832], "by_temperature_w_per_m_k": {"100 K": 0.351, "150 K": 0.512, "200 K": 0.639, "250 K": 0.737, "300 K": 0.811, "400 K": 0.908, "500 K": 0.965, "600 K": 1.0}}, "dielectric_response": {"method": "Perturbation theory in r²SCAN+rVV10 by our DFT code, on a shifted 2×2×2 mesh, with the ions' part from the harmonic modes at Γ. One soft mode can dominate that part in a cell.", "known_error": "These weren't themselves checked against measurements. In 356 oxide cells both constants were a median 2% above those of a method in VASP, whose static constant erred by about 25% against measured oxides. That one was 1.6 to 1.8 times too high for five of nine films with much La or Zr, and only 0.4 to 0.6 of the four highest measured constants, those of Nb₂O₅, SrTa₂O₆, LaLuO₃ and a bismuth borate.", "electronic_dielectric_constant": 3.87, "static_dielectric_constant": 15.3, "mean_born_charges_e": {"Al": 3.09, "Hf": 4.97, "O": -2.23, "Ta": 5.69}}, "run_times": ["r²SCAN+rVV10 relaxation, perturbation theory with a field and Allen–Feldman sums in our DFT code (98 atoms): 372 s on 16 vCPUs (AMD EPYC)."]}